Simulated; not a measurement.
{"formula": "AgBiOSe", "space_group": "P4/nmm", "property": "infrared spectrum", "method": {"name": "r²SCAN, from the harmonic vibrations at Γ and the Born charges", "program": "dft", "known_error": "In our tests of r²SCAN on 200 measured infrared and Raman lines of 41 crystals, half of the frequencies were within 1.6% and nine in ten within 7%, soft ones worst, but no intensity was compared with a measurement."}, "notes": ["By symmetry, the optical modes are 2A1g + 2B1g + 4Eg, seen in Raman spectra alone; and 3A2u + 3Eu, seen in infrared spectra alone.", "Only a few kinds of bond are examined in naming a mode's motion, so it may also stretch others.", "The lines are at their harmonic, transverse frequencies. Stability away from Γ wasn't calculated. Intensities are areas, averaged over directions and for a mole of the formula as it's written. A relative one has the largest as 100, and is null where symmetry forbids the line. Brackets give the direction of the field that is absorbed. Only the main shares of the kinetic energy are given.", "The remaining notes are on the crystal's structure and ground state.", "The ground state's two gaps alone don't show whether spin–orbit coupling has inverted the bands.", "r²SCAN puts Cu's and Ag's filled d levels too high, so such a compound's gap is typically 0.6 to 1.1 eV too narrow, and can close.", "With spin–orbit coupling a gap in r²SCAN is usually too narrow, unless the bands are inverted, so it needn't be nearer the real one than the gap without."], "caution": "Some of these results are doubtful; see the notes after them.", "structure": {"origin_choice": 2, "cell": {"a": 3.992, "c": 9.575}, "sites": [["Ag", "2a", 0.75, 0.25, 0], ["Bi", "2c", 0.25, 0.25, 0.3716], ["O", "2b", 0.75, 0.25, 0.5], ["Se", "2c", 0.25, 0.25, 0.7982]], "relaxed_in": "r²SCAN", "starting_structure": "a calculated one, made by putting other elements into a structure from the Materials Project or the Crystallography Open Database and relaxing it with the learned potential PET-OMat"}, "values": {"infrared_active_lines": 6, "strongest_line_cm-1": 234, "its_intensity_km_per_mol": 1812, "total_intensity_km_per_mol": 4142, "highest_polar_longitudinal_frequency_cm-1": 484, "lines": [{"frequency_cm-1": 21, "symmetry": "Eu (⊥ c)", "relative_intensity": 46, "raman_active": false, "kinetic_energy": "Se 54%, Bi 40%"}, {"frequency_cm-1": 38, "symmetry": "Eu (⊥ c)", "relative_intensity": 14, "raman_active": false, "kinetic_energy": "Ag 69%, Se 20%"}, {"frequency_cm-1": 52, "symmetry": "Eg", "relative_intensity": null, "raman_active": true, "kinetic_energy": "Bi 96%"}, {"frequency_cm-1": 64, "symmetry": "B1g", "relative_intensity": null, "raman_active": true, "kinetic_energy": "Ag 100%"}, {"frequency_cm-1": 76, "symmetry": "A2u (∥ c)", "relative_intensity": 3, "raman_active": false, "kinetic_energy": "Bi 45%, Ag 30%, Se 25%"}, {"frequency_cm-1": 93, "symmetry": "Eg", "relative_intensity": null, "raman_active": true, "kinetic_energy": "Se 87%"}, {"frequency_cm-1": 133, "symmetry": "A2u (∥ c)", "relative_intensity": 15, "raman_active": false, "kinetic_energy": "Se 53%, Ag 44%"}, {"frequency_cm-1": 141, "symmetry": "Eg", "relative_intensity": null, "raman_active": true, "kinetic_energy": "Ag 90%"}, {"frequency_cm-1": 143, "symmetry": "A1g", "relative_intensity": null, "raman_active": true, "kinetic_energy": "Bi 83%, Se 17%"}, {"frequency_cm-1": 168, "symmetry": "A1g", "relative_intensity": null, "raman_active": true, "kinetic_energy": "Se 83%, Bi 17%"}, {"frequency_cm-1": 234, "symmetry": "Eu (⊥ c)", "relative_intensity": 100, "raman_active": false, "kinetic_energy": "O 92%", "motion": "stretches Bi–O"}, {"frequency_cm-1": 354, "symmetry": "B1g", "relative_intensity": null, "raman_active": true, "kinetic_energy": "O 100%", "motion": "stretches Bi–O"}, {"frequency_cm-1": 395, "symmetry": "Eg", "relative_intensity": null, "raman_active": true, "kinetic_energy": "O 100%", "motion": "stretches Bi–O"}, {"frequency_cm-1": 411, "symmetry": "A2u (∥ c)", "relative_intensity": 51, "raman_active": false, "kinetic_energy": "O 92%", "motion": "stretches Bi–O"}]}, "ground_state": {"method": "r²SCAN", "program": "dft", "energy_above_hull_meV_per_atom": 0, "magnetic_order": "none"}, "notes_on_the_results": {"notes": ["The Born charges, as means over directions and each element's atoms, are 1.35 for Ag, 6.11 for Bi, −4.16 for O and −3.30 for Se.", "The polar mode at 21 cm⁻¹ is so soft that a small error in the forces would move it far.", "Spin–orbit coupling may invert the bands, and these values, which leave it out, could then be far off."]}, "run_times": {"this_property": ["r²SCAN DFPT Γ-point phonons, permittivity and Born charges with their ground state (8 atoms, 144 k-points, 486-point k-mesh for the density and further k-points of its own for the field's response): 55 s on 16 vCPUs (AMD EPYC).", "r²SCAN DFPT Γ-point phonons with their ground state (8 atoms, 588 k-points): 57 s on 16 vCPUs (AMD EPYC).", "Together these used 30 vCPU-minutes."]}}